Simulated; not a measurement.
{"formula": "C6H10CdCl4N2", "space_group": "P2_1/c", "property": "lattice thermal conductivity", "of": {"temperature_K": 300}, "method": {"name": "the phonons' Boltzmann equation with three-phonon, four-phonon and isotope scattering, and wave-like tunnelling between branches, on forces from r²SCAN+rVV10", "program": "The DFT code, phono3py 4.13 and FourPhonon 1.3, with our own scripts for the force constants", "known_error": "In our tests near 300 K, some in PBEsol, crystals that were too anharmonic for this method or had imaginary modes came out at 0.3 to 4 times the measured value."}, "notes": ["An element's sites are numbered in the order in which the structure lists them.", "Wavevectors q are in the reciprocal axes of the conventional cell.", "The remaining notes are on the crystal's structure and ground state.", "The gap in r²SCAN+rVV10 is typically 20 to 30% too narrow, by our tests."], "caution": "Some of these results are doubtful; see the notes after them.", "values": {"conductivity_W_per_m_K": null}, "structure": {"cell": {"a": 10.398, "b": 7.354, "c": 7.246, "beta": 94.05}, "sites": [["N", "4e", 0.2376, 0.0348, 0.5696], ["H", "4e", 0.177, 0.552, 0.9916], ["H", "4e", 0.2102, 0.1682, 0.5386], ["H", "4e", 0.2235, 0.0182, 0.7095], ["H", "4e", 0.3356, 0.6892, 0.8257], ["H", "4e", 0.4327, 0.2156, 0.7382], ["Cd", "2a", 0, 0, 0], ["C", "4e", 0.3731, 0.0134, 0.5354], ["C", "4e", 0.4081, 0.6079, 0.9016], ["C", "4e", 0.4629, 0.1216, 0.6346], ["Cl", "4e", 0.0356, 0.6979, 0.8066], ["Cl", "4e", 0.2436, 0.0457, 1.0045]], "relaxed_in": "r²SCAN+rVV10", "starting_structure": "a measured one from the Crystallography Open Database"}, "ground_state": {"method": "r²SCAN+rVV10", "program": "dft", "energy_above_hull_meV_per_atom": 124, "magnetic_order": "none"}, "notes_on_the_results": {"notes": ["The conductivity isn't settled, since the calculation gives its phonons a mean width of 13.9% of their frequencies, which is too wide for the method, whose limit is 8%. That width may be the method's error, since the crystal has stiff bonds, with phonons up to 3203 cm⁻¹, and where such bonds swing, as in a molecular ion, this method can overstate four-phonon scattering. Without four-phonon scattering, whose calculated rates are unsure once they are so high, the mean width would be 3.5%. The fitted force constants give no imaginary phonon.", "Much of the heat would pass by tunnelling between modes, which this method overestimates in a crystal of weakly bound layers, chains or molecules. The solution itself came to 1.31 W/(m K), as a mean over directions. That and the figures below may be far off, and count as no values. In our tests, crystals that were too anharmonic mostly came out at 0.4 to 0.9 times their measured conductivities, but CuI at 4 times. The force constants were fitted to the forces in 70 randomly displaced supercells, with Born charges found by perturbation theory with r²SCAN.", "By direction, the solution came to 1.21 W/(m K) along a, 1.31 along b and 1.41 along c. The lowest isn't settled, since much of it is tunnelling between modes, which this method overestimates across weakly bound layers or chains.", "The heat capacity is 1.56 MJ/(m³ K). In displacements as large as classical thermal motion's, the cubic forces are 13% of the harmonic ones. The strongest bonds set that figure, which says little of a loosely held atom. Over all the modes, most of which carry little heat, the phonons' widths are on average 13.9% of their frequencies, and would be 3.5% without four-phonon scattering. Four-phonon collisions make 33% of the scattering of those that carry the heat.", "Half of the heat is carried by phonons below 43 cm⁻¹, and nine tenths below 154, in a spectrum that reaches 3203 and whose widest gap runs from 1670 to 3045. Half is carried by free paths of over 4.3 nm, in modes that hold 1.0% of the heat capacity. Half is carried by phonons that are faster than 1.7 km/s, and half by those that live longer than 2.5 ps. These medians follow whichever modes still carry the heat, so more scattering can raise them.", "By frequency, in steps of 25 cm⁻¹ from zero, the shares of the heat are 21, 43, 12, 7, 3, 3, 3, 2 and 3%, with 3% above 225. By branch, counted from the lowest at each wavevector, the first 6 carry 15, 25, 22, 2, 1 and 2%, and the other 132 together 32%.", "These are the 8 modes with the largest shares of the heat on this mesh of 75 wavevectors, each with its number of equivalent wavevectors, its frequency, speed and lifetime, and their joint share: branch 3 at q = (1/3, 0, 0), ×2, 43 cm⁻¹, 3.2 km/s, 4.9 ps, 6.7%; branch 2 at q = (0, 0, 1/5), ×2, 20 cm⁻¹, 2.3 km/s, 12 ps, 6.4%; branch 2 at q = (0, 1/5, 1/5), ×4, 27 cm⁻¹, 2.1 km/s, 5.9 ps, 4.6%; branch 3 at q = (0, 1/5, 1/5), ×4, 48 cm⁻¹, 2.7 km/s, 2.8 ps, 3.9%; branch 2 at q = (0, 1/5, 0), ×2, 19 cm⁻¹, 2.0 km/s, 9.2 ps, 3.8%; branch 3 at q = (0, 0, 1/5), ×2, 36 cm⁻¹, 3.7 km/s, 2.5 ps, 3.6%; branch 3 at q = (0, 1/5, 0), ×2, 32 cm⁻¹, 3.2 km/s, 3.1 ps, 3.3%; branch 1 at q = (0, 1/5, 0), ×2, 18 cm⁻¹, 1.9 km/s, 8.6 ps, 3.2%. The modes nearest Γ also stand for the longer waves that the mesh misses, so their shares, and those of the lowest frequencies, depend on the mesh. The four-phonon rates are sampled at random, so the lifetime and share of a mode that is scattered mostly that way can be far off.", "It would be 23% higher without four-phonon scattering, the same with one isotope of each element, and the same by relaxation times. Tunnelling between modes gives 75% of it, or 0.98 W/(m K), which is left out of the shares of the heat above. Our own correction for the longest sound waves, which phono3py's mesh samples poorly, gives 5% of the conductivity. In grains of 100 nm, whose walls scatter every phonon, it is 1.29 W/(m K), or 98% as much. That includes 0.98 W/(m K) of tunnelling, which was calculated again with the walls' scattering added to the modes' widths. Of the heat in those grains, tunnelling aside, half is carried below 43 cm⁻¹ and nine tenths below 161, and the lowest three branches carry 60%. Tunnelling isn't calculated again for the mean values without four-phonon scattering and with one isotope of each element, but is held at 0.98 W/(m K).", "By the fitted force constants, the lowest optical mode at Γ is 54 cm⁻¹, with 35% of its kinetic energy on Cl (18% on Cl2 and 18% on Cl1), 32% on C (11% on C1 and 11% on C2), 17% on Cd and 12% on N; and the lowest mode of the waves that double the cell, at q = (1/2, 0, 0), is 27 cm⁻¹, moving the atoms mostly along c, with 48% of its kinetic energy on Cd and 39% on Cl (23% on Cl1 and 17% on Cl2). Under 40 cm⁻¹ the fit can be off by tens of cm⁻¹, and can hide a weak instability. A mode can be low because its atoms are heavy, so these shares needn't show which atom is held most loosely.", "At 300 K its phonons are strongly damped. Heat then also shifts their frequencies, which is left out, and can change the value by a third or more. The widths and the four-phonon share may be too high, and the conductivity too low, since the crystal has stiff bonds, with phonons up to 3203 cm⁻¹, and where such bonds swing, as in a molecular ion, this method can overstate four-phonon scattering. Hydrogen's zero-point motion is large, and its effect on the force constants is left out. In our test, r²SCAN gave LiH 1.5 times its measured conductivity, and NaH 3 times a pressed pellet's.", "A separate calculation of its harmonic spectrum, by frozen waves, found no imaginary mode at its own wavevectors."]}, "run_times": {"this_property": ["Drawing of randomly displaced supercells: 5 s on 4 vCPUs (AMD EPYC).", "r²SCAN+rVV10 single point, 74 runs: from 8 s (138 atoms, 4 k-points) to 86 s (230 atoms, 4 k-points) on 16 vCPUs, summing to 34 min.", "r²SCAN DFPT permittivity and Born charges with their ground state (46 atoms, 24 k-points, further k-points of its own for the field's response): 47 s on 16 vCPUs (Intel Xeon).", "phono3py and FourPhonon, phonon Boltzmann transport with three-phonon scattering and randomly sampled four-phonon processes, after a fit of force constants to given forces (46 atoms, 75 three-phonon q-points): 18 min on 16 vCPUs (Intel Xeon).", "Together these used 14 vCPU-hours."]}}